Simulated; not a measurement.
{"formula": "GaF3", "space_group": "Im-3", "property": "relaxed structure and formation energy", "method": {"name": "r²SCAN", "program": "dft", "known_error": "On oxides and halides in our tests, it missed measured formation enthalpies by 0.07 eV per atom and volumes by 1% on average. Its competing phases and elements may have used any of our builds. Put on one zero, their energies agreed within 0.13 meV per atom in nine of ten, but about one magnetic run in fifty ended in another state."}, "notes": ["A learned potential took the relaxation's first steps, and DFT finished it. No distortion of lower symmetry was looked for, except any that an order of spins or orbitals brings, so the crystal may be unstable against one.", "The hull is built from a list of measured and predicted phases of these elements, in the same method. Most of those were relaxed by a learned potential and then loosely by DFT, which in a few left the potential's cell as it was.", "The formation energy is relative to α-Ga and F₂ molecules.", "The gap of a halide in r²SCAN is typically 25 to 35% too narrow, by our tests."], "structure": {"cell": {"a": 7.297}, "sites": [["Ga", "8c", 0.25, 0.25, 0.25], ["F", "24g", 0, 0.1998, 0.2927]], "relaxed_in": "r²SCAN", "before_relaxation": {"source": "a calculated one from the Open Quantum Materials Database", "space_group": "Im-3", "cell": {"a": 7.121}, "sites": [["Ga", "8c", 0.25, 0.25, 0.25], ["F", "24g", 0, 0.1825, 0.3055]]}}, "values": {"formation_energy_eV_per_atom": -2.893, "energy_above_hull_meV_per_atom": 9, "cohesive_energy_eV_per_atom": 4.26, "band_gap_eV": 6.12, "gap_is_direct": true, "least_direct_gap_eV": 6.12, "density_g_per_cm3": 4.33, "volume_Å3_per_atom": 12.14, "magnetic_order": "none", "dimensions_of_bonding": 3, "is_polar": false, "nearest_neighbours_Å": {"Ga–F": 1.89}, "neighbours": {"Ga": "6 F at 1.89 Å [GaF₆ octahedron]", "F": "2 Ga at 1.89 Å (150° apart)"}, "shortest_distances_of_other_pairs_Å": {"Ga–Ga": 3.65}, "lowest_mixture_of_other_formulas": [{"formula": "GaF2", "space_group": "C2/c", "share_of_atoms": 0.75, "formation_energy_eV_per_atom": -2.484, "structure_is_from": "Alexandria"}, {"formula": "F2", "space_group": "C2/c", "share_of_atoms": 0.25, "formation_energy_eV_per_atom": -0.048, "structure_is_from": "the Materials Project"}], "energy_above_that_mixture_meV_per_atom": -1018}, "measured": ["Measured on GaF3 (R-3c): band gap 9.8 eV.", "Measured on GaF3 (R-3c): cohesive energy 4.35 eV per atom (heats of formation).", "Measured on GaF3 (R-3c): density 4.47 g/cm³ (298 K).", "Measured on GaF3 (trigonal, R-3c): density 4.47 g/cm³ (heated in F2 at 630 C).", "Measured on GaF3 (R-3c): formation enthalpy -1163 kJ/mol (298 K).", "Measured on GaF3 (R-3c): formation enthalpy -1175 kJ/mol.", "Measured on GaF3 (R-3c): volume 11.77 Å³/atom (293 K, diffraction)."], "notes_on_the_results": {"notes": ["Through its 6 F, Ga shares corners with 6 Ga (Ga–F–Ga 150°).", "The crystal lies 9 meV per atom above another structure of this formula, a measured one (COD 8100893) in space group R-3c. That structure has a formation energy of −2.903 eV per atom and 11.5 Å³ per atom, and is listed with 8 atoms in its primitive cell. On its own mesh of k-points, that structure's gap is 6.2 eV in r²SCAN.", "No moments survive from a start with parallel spins.", "The band gap is direct, at Γ. The valence bands are as high at H, to within 0.01 eV."]}, "run_times": {"relaxation_and_ground_state": ["The learned potential PET-MAD, first guess at the structure, which DFT may not use (16 atoms): 16 s on 4 vCPUs (AMD EPYC).", "r²SCAN single point, 2 runs (16 atoms): 8 s (6×6×6 k-mesh) and 9 s (4×4×4 k-mesh, spin-polarised) on 4 vCPUs (AMD EPYC).", "r²SCAN relaxation (16 atoms, 4×4×4 k-mesh, 5 steps): 9 s on 4 vCPUs (AMD EPYC).", "r²SCAN single point with band energies, 2 runs (16 atoms, 4×4×4 k-mesh): 6 s (bands at 4 k-points) and 7 s (bands at 23 k-points) on 4 vCPUs (AMD EPYC).", "Together these used 3.7 vCPU-minutes."]}}